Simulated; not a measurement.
{"formula": "Rb2Mg5Sb4", "space_group": "Cmcm", "property": "electric field gradients and quadrupole couplings", "method": {"name": "r²SCAN+rVV10", "program": "dft", "known_error": "In our tests on 74 crystals, 83 quadrupole couplings of various elements lay typically 10% from the measured ones, and within 25% four times in five, though small ones can be far off."}, "notes": ["The gradients are for atoms at rest. Vzz is the tensor's principal value of largest size. A coupling is the size of eQVzz/h, for the isotope's tabulated quadrupole moment Q (Stone, IAEA, INDC(NDS)-0833, 2021). A site's number counts its element's sites in the structure's order.", "Spin–orbit coupling is left out, which can move the gradients at and beside Sb. In our tests it moved some heavy elements' by next to nothing, and Bi's in Bi₂Se₃ by over half.", "The remaining notes are on the crystal's structure and ground state.", "The gap in r²SCAN+rVV10 is typically 20 to 30% too narrow, by our tests.", "With spin–orbit coupling a gap in r²SCAN+rVV10 is usually too narrow, so it needn't be nearer the real one than the gap without."], "structure": {"cell": {"a": 13.063, "b": 7.8, "c": 13.09}, "sites": [["Rb", "8e", 0.217, 0, 0], ["Mg", "4c", 0, 0.0013, 0.25], ["Mg", "8f", 0, 0.3617, 0.6126], ["Mg", "8g", 0.1392, 0.3736, 0.25], ["Sb", "8f", 0, 0.2647, 0.0929], ["Sb", "8g", 0.1602, 0.746, 0.25]], "relaxed_in": "r²SCAN+rVV10", "starting_structure": "a guess, made by putting other elements into another crystal's structure, and relaxing or resizing it with learned potentials"}, "values": {"sites": {"Rb": {"Vzz_1e21_V_per_m2": 2.82, "asymmetry": 0.23, "isotope": "87Rb", "quadrupole_coupling_size_MHz": 9.09, "highest_NQR_line_MHz": 4.59}, "Mg1": {"Vzz_1e21_V_per_m2": -0.86, "asymmetry": 0.53, "isotope": "25Mg", "quadrupole_coupling_size_MHz": 4.15, "highest_NQR_line_MHz": 1.18}, "Mg2": {"Vzz_1e21_V_per_m2": -0.61, "asymmetry": 0.26, "isotope": "25Mg", "quadrupole_coupling_size_MHz": 2.91, "highest_NQR_line_MHz": 0.863}, "Mg3": {"Vzz_1e21_V_per_m2": -0.6, "asymmetry": 0.09, "isotope": "25Mg", "quadrupole_coupling_size_MHz": 2.87, "highest_NQR_line_MHz": 0.86}, "Sb1": {"Vzz_1e21_V_per_m2": 2.98, "asymmetry": 0.44, "Vzz_axis": "towards a neighbouring Mg", "isotope": "121Sb", "quadrupole_coupling_size_MHz": 39.1, "highest_NQR_line_MHz": 11.3}, "Sb2": {"Vzz_1e21_V_per_m2": 2.76, "asymmetry": 0.75, "Vzz_axis": "towards a neighbouring Mg", "isotope": "121Sb", "quadrupole_coupling_size_MHz": 36.2, "highest_NQR_line_MHz": 9.98}}}, "ground_state": {"method": "r²SCAN+rVV10", "program": "dft", "energy_above_hull_meV_per_atom": 0, "magnetic_order": "none"}, "notes_on_the_results": {"notes": ["By Löwdin's projections, Sb1's p orbital along the axis of Vzz holds 1.62 electrons, and the two across it 1.65 each on average; Sb2's p orbital along the axis of Vzz holds 1.62 electrons, and the two across it 1.65 each on average. These counts move charge from anions to cations, so they compare only between sites with like neighbours, and to about 0.03 electron. In our tests an imbalance of under 0.2 electron followed the gradient poorly."]}, "run_times": {"this_property": ["r²SCAN+rVV10 single point with electric field gradients (22 atoms, 75 k-points): 17 s on 16 vCPUs (Intel Xeon).", "r²SCAN+rVV10 single point (22 atoms, 75 k-points): 28 s on 16 vCPUs (Intel Xeon).", "Together these used 12 vCPU-minutes."]}}